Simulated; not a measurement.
{"series": "A free film of polar orthorhombic (Pca2₁) ZrO2 with (001) faces, 2 layers of cations thick, at its crystal's own lattice, with 2 × (H2O taken up) on each face of the cell", "what_changes": "what cancels the polarisation's bound charge", "about": "These values are gathered from the members' own records, and the series may have further members that aren't given here. A pair of members is compared in the methods that have both. The methods disagree on it if two put it in opposite orders, each by more than any stated margin, and it's otherwise too close to tell if one is within that margin. Signs are counted likewise. A percentage is null where the mean size is within the margin. Agreement between methods doesn't show that they're right.", "quantities": [{"quantity": "the film's energy over the compound's usual crystal, against free H2O at 0 K, in meV per cation", "methods_and_checks": [{"for": ["nothing"], "about": "Single points, in VASP unless another code is named, on r²SCAN+rVV10 structures that the learned potential PET-MAD searched, at 0 K with static nuclei. One-shot HSE06 is HSE06's energy and levels on r²SCAN+rVV10's orbitals, without self-consistency. r²SCAN+rVV10's adsorption energies of water, with no vibrations, against 10 heats measured on oxides' powders: 39% off on average (our mark is 25%), and 10 are too large in size; the changes between them are 59% off (mark 50%), and 26 of 33 go the right way. This missed our marks. r²SCAN+rVV10's adsorption energies of water and ammonia, with no vibrations, against 6 from thermal desorption off single faces of TiO2 and MgO: 24% off on average (our mark is 25%), and 5 are too large in size; the changes between them are 40% off (mark 50%), and 6 of 6 go the right way. This met our marks. r²SCAN+rVV10's surface energies with water, against 7 measured on powders: 62% off on average (our mark is 25%), and 0 are too large in size; the changes between them are 92% off (mark 50%), and 13 of 17 go the right way. This missed our marks. A search with twice the effort, from another seed, found a lower form, by over 0.02 J/m², in 3 of 34 films with an ending or moved ions that keep their phase. The largest gain was 0.09 J/m², or 8% of their mean surface energy. The records give the forms so found, but a film with no such start may have missed as much."}, {"for": ["1 × (H⁺ taken off on the polarisation's positive face and H⁺ added on its negative one)"], "about": "Single points, in VASP unless another code is named, on r²SCAN+rVV10 structures that the learned potential PET-MAD searched, at 0 K with static nuclei. One-shot HSE06 is HSE06's energy and levels on r²SCAN+rVV10's orbitals, without self-consistency. It hasn't been checked against measurements. A search with twice the effort, from another seed, found a lower form, by over 0.02 J/m², in 3 of 34 films with an ending or moved ions that keep their phase. The largest gain was 0.09 J/m², or 8% of their mean surface energy. The records give the forms so found, but a film with no such start may have missed as much."}], "members": [{"member": "nothing", "note": "A film that we count as having left this phase is 0.11 J/m² lower in r²SCAN+rVV10. Its faces have over 11 μC/cm² of uncancelled charge. Any faces with which it leaves its phase are passed over, so its faces needn't be those that it has at other thicknesses. Its polar shift is only rough, and can be off by up to 40% of the crystal's. It's taken from its middle cations' bonded anions alone, as the film is too thin or too rearranged for their whole cages.", "r²SCAN+rVV10": -42.1, "r²SCAN": -45.5, "PBEsol": -72.5, "LDA": -357.3, "one-shot HSE06": 86.2, "HSE06": 81.1}, {"member": "1 × (H⁺ taken off on the polarisation's positive face and H⁺ added on its negative one)", "note": "Its polar shift is only rough, and can be off by up to 40% of the crystal's. It's taken from its middle cations' bonded anions alone, as the film is too thin or too rearranged for their whole cages.", "r²SCAN+rVV10": -118.4, "r²SCAN": -127.5, "PBEsol": -173.4, "LDA": -449.6, "one-shot HSE06": -12.4, "HSE06": -16.4}], "agreement": {"margin": 3.0, "all methods": {"on_each_member's_sign": {"agree": 1, "disagree": 1}, "on_each_pair's_order": {"agree": 1, "disagree": 0}}, "r²SCAN against r²SCAN+rVV10": {"on_each_member's_sign": {"agree": 2, "disagree": 0}, "on_each_pair's_order": {"agree": 1, "disagree": 0}, "mean_difference": -6.25, "mean_absolute_difference_as_percent_of_the_mean_size": 7.8, "mean_absolute_difference_in_changes_between_members_as_percent_of_their_mean_size": 7.5}, "PBEsol against r²SCAN+rVV10": {"on_each_member's_sign": {"agree": 2, "disagree": 0}, "on_each_pair's_order": {"agree": 1, "disagree": 0}, "mean_difference": -42.7, "mean_absolute_difference_as_percent_of_the_mean_size": 53.2, "mean_absolute_difference_in_changes_between_members_as_percent_of_their_mean_size": 32.2}, "LDA against r²SCAN+rVV10": {"on_each_member's_sign": {"agree": 2, "disagree": 0}, "on_each_pair's_order": {"agree": 1, "disagree": 0}, "mean_difference": -323.0, "mean_absolute_difference_as_percent_of_the_mean_size": 402.7, "mean_absolute_difference_in_changes_between_members_as_percent_of_their_mean_size": 21.0}, "one-shot HSE06 against r²SCAN+rVV10": {"on_each_member's_sign": {"agree": 1, "disagree": 1}, "on_each_pair's_order": {"agree": 1, "disagree": 0}, "mean_difference": 117.0, "mean_absolute_difference_as_percent_of_the_mean_size": 146.0, "mean_absolute_difference_in_changes_between_members_as_percent_of_their_mean_size": 29.2}, "HSE06 against r²SCAN+rVV10": {"on_each_member's_sign": {"agree": 1, "disagree": 1}, "on_each_pair's_order": {"agree": 1, "disagree": 0}, "mean_difference": 113.0, "mean_absolute_difference_as_percent_of_the_mean_size": 140.3, "mean_absolute_difference_in_changes_between_members_as_percent_of_their_mean_size": 27.8}}}, {"quantity": "the film's gap, in eV", "methods_and_checks": ["Single points, in VASP unless another code is named, on r²SCAN+rVV10 structures that the learned potential PET-MAD searched, at 0 K with static nuclei. One-shot HSE06 is HSE06's energy and levels on r²SCAN+rVV10's orbitals, without self-consistency. The crystals' ionisation energies in HSE06, one-shot or self-consistent, against 9 from photoemission on oxides and GaN: 7% off on average (our mark is 10%), and 3 are too large in size; the changes between them are 71% off (mark 50%), and 24 of 27 go the right way. This missed our marks. A search with twice the effort, from another seed, found a lower form, by over 0.02 J/m², in 3 of 34 films with an ending or moved ions that keep their phase. The largest gain was 0.09 J/m², or 8% of their mean surface energy. The records give the forms so found, but a film with no such start may have missed as much. With hydrogen on the faces, the levels depend on which of several nearly tied arrangements is lowest. In 33 of our first 94 watered films with several forms, those within 0.1 eV of each other differed by over 0.5 eV in the vacuum's step, and by up to 1.9 eV, or 30% of an ionisation energy. One-shot gaps are wider than self-consistent ones by 10% in TiO2, 32% in CeO2, and within 5% of them in our other compounds that had both."], "members": [{"member": "nothing", "note": "A film that we count as having left this phase is 0.11 J/m² lower in r²SCAN+rVV10. Its faces have over 11 μC/cm² of uncancelled charge. Any faces with which it leaves its phase are passed over, so its faces needn't be those that it has at other thicknesses. Its polar shift is only rough, and can be off by up to 40% of the crystal's. It's taken from its middle cations' bonded anions alone, as the film is too thin or too rearranged for their whole cages.", "r²SCAN+rVV10": 4.44, "one-shot HSE06": 5.7, "HSE06": 5.56}, {"member": "1 × (H⁺ taken off on the polarisation's positive face and H⁺ added on its negative one)", "note": "Its polar shift is only rough, and can be off by up to 40% of the crystal's. It's taken from its middle cations' bonded anions alone, as the film is too thin or too rearranged for their whole cages.", "r²SCAN+rVV10": 4.43, "one-shot HSE06": 5.7, "HSE06": 5.6}], "agreement": {"margin": 0.05, "all methods": {"on_each_member's_sign": {"agree": 2, "disagree": 0}, "on_each_pair's_order": {"agree": 0, "disagree": 0, "too_close_to_tell": 1}}, "one-shot HSE06 against r²SCAN+rVV10": {"on_each_member's_sign": {"agree": 2, "disagree": 0}, "on_each_pair's_order": {"agree": 0, "disagree": 0, "too_close_to_tell": 1}, "mean_difference": 1.27, "mean_absolute_difference_as_percent_of_the_mean_size": 28.5, "mean_absolute_difference_in_changes_between_members_as_percent_of_their_mean_size": null}, "HSE06 against r²SCAN+rVV10": {"on_each_member's_sign": {"agree": 2, "disagree": 0}, "on_each_pair's_order": {"agree": 0, "disagree": 0, "too_close_to_tell": 1}, "mean_difference": 1.14, "mean_absolute_difference_as_percent_of_the_mean_size": 25.8, "mean_absolute_difference_in_changes_between_members_as_percent_of_their_mean_size": null}}}, {"quantity": "the vacuum's level beside the polarisation's negative face, over that beside its positive one, in eV", "methods_and_checks": ["Single points, in VASP unless another code is named, on r²SCAN+rVV10 structures that the learned potential PET-MAD searched, at 0 K with static nuclei. One-shot HSE06 is HSE06's energy and levels on r²SCAN+rVV10's orbitals, without self-consistency. It hasn't been checked against measurements. A search with twice the effort, from another seed, found a lower form, by over 0.02 J/m², in 3 of 34 films with an ending or moved ions that keep their phase. The largest gain was 0.09 J/m², or 8% of their mean surface energy. The records give the forms so found, but a film with no such start may have missed as much. With hydrogen on the faces, the levels depend on which of several nearly tied arrangements is lowest. In 33 of our first 94 watered films with several forms, those within 0.1 eV of each other differed by over 0.5 eV in the vacuum's step, and by up to 1.9 eV, or 30% of an ionisation energy."], "members": [{"member": "nothing", "note": "A film that we count as having left this phase is 0.11 J/m² lower in r²SCAN+rVV10. Its faces have over 11 μC/cm² of uncancelled charge. Any faces with which it leaves its phase are passed over, so its faces needn't be those that it has at other thicknesses. Its polar shift is only rough, and can be off by up to 40% of the crystal's. It's taken from its middle cations' bonded anions alone, as the film is too thin or too rearranged for their whole cages.", "r²SCAN+rVV10": 0.26, "r²SCAN": 0.26, "PBEsol": 0.2, "LDA": 0.2}, {"member": "1 × (H⁺ taken off on the polarisation's positive face and H⁺ added on its negative one)", "note": "Its polar shift is only rough, and can be off by up to 40% of the crystal's. It's taken from its middle cations' bonded anions alone, as the film is too thin or too rearranged for their whole cages.", "r²SCAN+rVV10": -0.35, "r²SCAN": -0.35, "PBEsol": -0.33, "LDA": -0.35}], "agreement": {"margin": 0.05, "all methods": {"on_each_member's_sign": {"agree": 2, "disagree": 0}, "on_each_pair's_order": {"agree": 1, "disagree": 0}}, "r²SCAN against r²SCAN+rVV10": {"on_each_member's_sign": {"agree": 2, "disagree": 0}, "on_each_pair's_order": {"agree": 1, "disagree": 0}, "mean_difference": 0.0, "mean_absolute_difference_as_percent_of_the_mean_size": 0.0, "mean_absolute_difference_in_changes_between_members_as_percent_of_their_mean_size": 0.0}, "PBEsol against r²SCAN+rVV10": {"on_each_member's_sign": {"agree": 2, "disagree": 0}, "on_each_pair's_order": {"agree": 1, "disagree": 0}, "mean_difference": -0.02, "mean_absolute_difference_as_percent_of_the_mean_size": 13.1, "mean_absolute_difference_in_changes_between_members_as_percent_of_their_mean_size": 13.1}, "LDA against r²SCAN+rVV10": {"on_each_member's_sign": {"agree": 2, "disagree": 0}, "on_each_pair's_order": {"agree": 1, "disagree": 0}, "mean_difference": -0.03, "mean_absolute_difference_as_percent_of_the_mean_size": 9.8, "mean_absolute_difference_in_changes_between_members_as_percent_of_their_mean_size": 9.8}}}, {"quantity": "the polar shift in the film's middle, as a percentage of the crystal's", "methods_and_checks": ["Single points, in VASP unless another code is named, on r²SCAN+rVV10 structures that the learned potential PET-MAD searched, at 0 K with static nuclei. One-shot HSE06 is HSE06's energy and levels on r²SCAN+rVV10's orbitals, without self-consistency. It hasn't been checked against measurements. A search with twice the effort, from another seed, found a lower form, by over 0.02 J/m², in 3 of 34 films with an ending or moved ions that keep their phase. The largest gain was 0.09 J/m², or 8% of their mean surface energy. The records give the forms so found, but a film with no such start may have missed as much. With hydrogen on the faces, the levels depend on which of several nearly tied arrangements is lowest. In 33 of our first 94 watered films with several forms, those within 0.1 eV of each other differed by over 0.5 eV in the vacuum's step, and by up to 1.9 eV, or 30% of an ionisation energy."], "members": [{"member": "nothing", "note": "A film that we count as having left this phase is 0.11 J/m² lower in r²SCAN+rVV10. Its faces have over 11 μC/cm² of uncancelled charge. Any faces with which it leaves its phase are passed over, so its faces needn't be those that it has at other thicknesses. Its polar shift is only rough, and can be off by up to 40% of the crystal's. It's taken from its middle cations' bonded anions alone, as the film is too thin or too rearranged for their whole cages."}, {"member": "1 × (H⁺ taken off on the polarisation's positive face and H⁺ added on its negative one)", "note": "Its polar shift is only rough, and can be off by up to 40% of the crystal's. It's taken from its middle cations' bonded anions alone, as the film is too thin or too rearranged for their whole cages."}]}]}